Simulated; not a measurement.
{"formula": "BaAg6Au6", "space_group": "Immm", "property": "optical response and colour of a metal", "method": {"name": "r²SCAN", "program": "dft", "known_error": "In our tests on 21 metals, its reflectance near 633 nm missed the measured one by 4 percentage points in the median, but by 19 to 28 in copper, TiN and AuAl₂, and in an earlier test by 38 in VN."}, "notes": ["The spectrum is that of independent particles, without local fields or spin–orbit coupling. The free electrons' damping isn't calculated, but taken as 0.1 eV. The transitions between bands are smeared by 0.1 eV, and their lifetimes, which would smooth peaks and dips, are left out.", "A reflectance is a flat surface's at normal incidence, and the colour is that of its mirror reflection in daylight. They and ε are means over polarisations. The film is free-standing and has that mean ε, and the sunlight is AM1.5G. The sphere is far smaller than the wavelength, and a value for a range is a mean over photon energy.", "r²SCAN puts the filled d bands of Ag and Au too high, so any transitions from them begin too low, in a true metal by some tenths of an eV.", "The lowest plasmon is taken as the first energy at which ε₁ rises through zero with an ε₂ under 2, or under 5 if that zero is sharp."], "structure": {"cell": {"a": 5.537, "b": 9.617, "c": 9.663}, "sites": [["Ba", "2a", 0, 0, 0], ["Ag", "4g", 0, 0.3566, 0], ["Ag", "4h", 0, 0.2711, 0.5], ["Ag", "4i", 0, 0, 0.357], ["Au", "4j", 0.5, 0, 0.2237], ["Au", "8k", 0.25, 0.25, 0.25]], "relaxed_in": "r²SCAN", "starting_structure": "a calculated one from the Alexandria database"}, "values": {"unscreened_plasma_energy_of_free_electrons_eV": 5.15, "least_unscreened_plasma_energy_over_polarisations_eV": 4.9, "polarisation_of_plasmon_and_onset": "along b", "lowest_plasmon_eV": null, "interband_onset_eV": null, "reflectance_percent": {"450 nm": 52, "550 nm": 72, "633 nm": 75, "650 nm": 75}, "permittivity_at_633_nm": {"ε1": -14, "ε2": 11}, "interband_ε2": {"0.5 eV": 90, "0.75 eV": 62, "1 eV": 38, "1.25 eV": 31, "1.5 eV": 17, "2 eV": 9.5, "3 eV": 5.0, "5 eV": 5.2}, "plasmonic_quality_−ε1/ε2_at_633_nm": 1.3, "colour_CIELAB": {"L*": 88, "a*": -2, "b*": 16, "C*": 16}, "sunlight_absorbed_by_an_opaque_piece_percent": 28, "daylight_through_a_10_nm_film_percent": 42, "width_of_hyperbolic_range_eV": 0.0, "absorption_of_a_small_sphere_in_water_um2_per_um3": {"400 to 700 nm": 34, "700 to 1350 nm": 3.5}, "mean_interband_ε2_from_800_to_2500_nm": 44}, "ground_state": {"method": "r²SCAN", "program": "dft", "energy_above_hull_meV_per_atom": 28, "magnetic_order": "none"}, "notes_on_the_results": {"notes": ["The free electrons' plasma energy is 5.15 eV (4.9 along a, 5.6 along b and 4.9 along c). The plasmon is given for light polarised along b, where the crystal conducts best. That polarisation's ε₁ first rises through zero at 6.50 eV, but with an ε₂ of 2.6 that is too damped to count as a plasmon. With such a loss a zero counts only if its width is under a fifth of its energy, and this one's width is 5.92 eV. That polarisation has no plasmon up to 21 eV.", "For light polarised along b, the ε₂ of the transitions between bands is already over 1 at 0.3 eV, the lowest energy that is looked at, so no onset is given.", "At 633 nm, depending on the polarisation, it reflects 75% along a, 79% along b and 72% along c, a contrast of 7 points.", "Between 0.5 and 5 eV, a small sphere of it in water absorbs with its most prominent peak at 3.04 eV, where its cross-section for each volume is 60 μm² per μm³ and ε is −2.2 + 4.7i for the polarisation that absorbs most. By 5 eV that cross-section has risen further, to 79. The sphere's plasmon needs ε₁ near −3.5 and a small ε₂.", "From 3.28 eV to 4.61 eV, ε₁ is negative for one polarisation and positive for another, and that is the widest of several such stretches. But to count as hyperbolic it has to be larger in size than ε₂ in both, and no such range is 0.05 eV wide. Within that stretch it comes nearest at 3.44 eV, where ε is −1.8 + 6.1i along a, −0.70 + 5.4i along b and 0.69 + 5.4i along c."]}, "run_times": {"this_property": ["r²SCAN single point with independent-particle optics (13 atoms, 256 k-points, 128-point k-mesh for the optics, 200 bands, k·p interpolation between the k-points): 3.2 min on 4 vCPUs (AMD EPYC)."]}}